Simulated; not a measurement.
{"formula": "Ba5Zn2Sn", "space_group": "I4/mcm", "property": "a calculation that gave no result", "of": {"calculation": "magnetocrystalline anisotropy", "settings": {"functional": "r2SCAN", "self-consistent": false}}, "method": {"name": "magnetocrystalline anisotropy, for the crystal as relaxed in r²SCAN", "program": "dft"}, "notes": ["The remaining notes are on the crystal's structure and ground state.", "r²SCAN can give a metal moments that are too large, or that the real one lacks, and can choose the wrong order."], "caution": "The crystal's structure or ground state is in some doubt; see the notes after the results.", "structure": {"cell": {"a": 8.854, "c": 17.006}, "sites": [["Ba", "4c", 0, 0, 0], ["Ba", "16l", 0.1804, 0.6804, 0.146], ["Zn", "8h", 0.3986, 0.8986, 0], ["Sn", "4a", 0, 0, 0.25]], "relaxed_in": "r²SCAN", "starting_structure": "a calculated one from the Alexandria database"}, "ground_state": {"method": "r²SCAN", "program": "dft", "energy_above_hull_meV_per_atom": 35, "magnetic_order": "ferromagnetic"}, "notes_on_the_results": {"notes": ["The anisotropy is not settled, since the spins' response to spin–orbit coupling could not be solved.", "The remaining notes are on the crystal's structure and ground state.", "A distortion to a lower symmetry strains the crystal by up to 0.3% and shifts atoms by up to 0.03 Å, which is averaged out in the structure that is given."]}, "run_times": {"this_calculation": ["r²SCAN single point with force-theorem magnetic anisotropy, stopped by an error (16 atoms, 75 k-points, spin-polarised): 10 min on 16 vCPUs (Intel Xeon)."]}}